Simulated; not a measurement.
{"formula": "CoPt3", "space_group": "P-6m2", "property": "magnetic ground state among collinear orders", "method": {"name": "r²SCAN", "program": "dft", "known_error": "On metals of V to Ni other than oxides and halides in our tests, it told rightly whether a magnet has a net moment or is an antiferromagnet in 82 of 96, made strong magnets' net moments 14% too large on average, and gave moments to 13 of 22 that have no magnetic order. Its competing phases and elements may have used any of our builds. Put on one zero, their energies agreed within 0.13 meV per atom in nine of ten, but about one magnetic run in fifty ended in another state."}, "notes": ["The moments are spins alone, and a site's is that within a sphere whose radius is about 0.4 of its atom's shortest bond.", "A label such as Pt1 counts that element's sites, in the structure's order.", "The values with spin–orbit coupling rest on a further run, with no atom moved and the spins started along c. All the others leave it out.", "Moments that are too large can reverse the polarisation's sign, as they do in iron.", "r²SCAN puts the magnetic metals Cr, Fe and Co too low in energy beside many of their compounds, so one that has been made can seem unstable, most of all where that element is among its competing phases.", "In our tests r²SCAN made most magnetic metals' net moments too large, a few by over half. A weak moment can be several times too large, and even a large one may not be real."], "caution": "Some of these results are doubtful; see the notes after them.", "structure": {"cell": {"a": 2.728, "c": 8.988}, "sites": [["Co", "1a", 0, 0, 0], ["Pt", "1b", 0, 0, 0.5], ["Pt", "2h", "1/3", "2/3", 0.2299]], "relaxed_in": "r²SCAN", "starting_structure": "a calculated one from the Alexandria database"}, "values": {"magnetic_order": "ferromagnetic", "kind_of_order_is_decided_in_this_method": true, "net_moment_μB_per_formula_unit": 3.22, "magnetisation_T": 0.65, "site_moments_μB": {"Co": 2.3, "Pt1": 0.25, "Pt2": 0.4}, "spin_polarisation_at_fermi_level_percent": -52, "with_spin_orbit": {"sizes_of_spin_moments_μB": {"Co": 2.28, "Pt": {"from": 0.23, "to": 0.37}}, "net_spin_moment_μB_per_formula_unit": 3.12}, "without_it_on_the_same_k_points": {"sizes_of_spin_moments_μB": {"Co": 2.3, "Pt": {"from": 0.26, "to": 0.39}}, "net_spin_moment_μB_per_formula_unit": 3.22}, "list_of_orders": [{"order": "parallel spins", "energy_meV_per_magnetic_atom": 0}, {"order": "spins opposed in none of the Co–Co pairs at 2.73 Å, none at 4.72 Å and half at 8.99 Å", "energy_meV_per_magnetic_atom": 12.5}, {"order": "spins opposed in none of the Co–Co pairs at 2.73 Å, none at 4.72 Å and all at 8.99 Å", "energy_meV_per_magnetic_atom": 24}, {"order": "spins opposed in 1/3 of the Co–Co pairs at 2.73 Å, 2/3 at 4.72 Å and all at 8.99 Å", "energy_meV_per_magnetic_atom": 112}]}, "measured": ["Measured on CoPt3 (Pm-3m): ordered moment 1.64 μB (for Co, polarized neutron diffraction).", "Measured on CoPt3 (L1_2 ordered, Pm-3m): ordered moment 1.64 μB (for Co, bulk, chemically ordered, polarized neutron scattering).", "Measured on CoPt3 (Pm-3m): saturation magnetisation 0.377 T.", "Measured on Co0.25Pt0.75 (Pm-3m): saturation moment per atom 0.7 μB."], "ground_state": {"method": "r²SCAN", "program": "dft", "energy_above_hull_meV_per_atom": 77}, "notes_on_the_results": {"notes": ["By their coarse meshes of k-points, the list's energies can be several meV off.", "The polarisation is averaged over about 0.1 eV, and is negative since it favours the minority spin.", "The crystal lies 77 meV per atom above another structure of this formula, a measured one (COD 1524398) in space group Pm-3m.", "This is the lowest state found from nine collinear starts. The list's distances and energies, per Co, are from rougher runs with fewer k-points, on the structure relaxed from parallel spins. With the full k-points, and relaxed only where that promised a gain, the best other state of short period (spins opposed in none of the pairs at 2.73 Å, none at 4.72 Å and all at 8.99 Å) lies 17.2 meV per Co higher. An order that turns over less often, as with two layers up and two down, or unevenly, as with one spin in four, lies closer to parallel spins, at +9.3 meV per Co with the full k-points, but isn't counted as the best other state. The list leaves out further states, from +169 up."]}}